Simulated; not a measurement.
{"formula": "BaCu3InS4", "space_group": "Ama2", "property": "quasiparticle band gap", "method": {"name": "G₀W₀ from r²SCAN with the DFT code's correction for the incomplete basis, without phonons or spin–orbit coupling, but for the values that name the coupling", "program": "The DFT code, with the basis correction from", "known_error": "In our tests on 40 compounds of Cu, G₀W₀ from r²SCAN with the basis correction and the self-energy's diagonal alone missed 26 measured band gaps by 0.3 eV on average (by 14% in the median) and by 0.8 at worst, and was too wide in 6 and too narrow in 20. It lay from 0.19 eV below to 0.78 eV above the 14 measured optical gaps, which excitons can lower, and differed from them by 7% in the median. Spin–orbit coupling was included in those tests."}, "notes": ["For the gap with spin–orbit coupling, each band edge is moved as the coupling moves it in r²SCAN.", "Coordinates of k are in the reciprocal axes of the conventional cell."], "caution": "Some of these results are doubtful; see the notes after them.", "structure": {"cell": {"a": 10.557, "b": 10.763, "c": 6.684}, "sites": [["Ba", "4a", 0, 0, 0], ["Cu", "4b", 0.25, 0.1126, 0.2976], ["Cu", "8c", 0.1234, 0.2136, 0.5879], ["In", "4b", 0.25, 0.3653, 0.0888], ["S", "4b", 0.25, 0.0754, 0.7508], ["S", "4b", 0.25, 0.4056, 0.7296], ["S", "8c", 0.0738, 0.248, 0.2547]], "relaxed_in": "r²SCAN", "starting_structure": "a calculated one from the Open Quantum Materials Database"}, "values": {"band_gap_eV": 1.98, "gap_type": "indirect, but nearly direct", "valence_top_at": "zone-boundary point k = (0, 1, 0)", "conduction_bottom_at": "Γ", "least_direct_gap_eV": 2.01, "least_direct_gap_at": "Γ", "numerical_error_eV": 0.25, "quasiparticle_weight_at_valence_top": 0.71, "quasiparticle_weight_at_conduction_bottom": 0.79, "gap_between_the_same_states_in_r²SCAN_eV": 1.15, "gap_between_the_same_states_with_bare_exchange_eV": 10.4, "band_gap_with_spin_orbit_eV": 1.97, "least_direct_gap_with_spin_orbit_eV": 2.01}, "measured": ["Measured: band gap 2.02 eV (UV-vis diffuse reflectance)."], "ground_state": {"method": "r²SCAN", "program": "dft", "energy_above_hull_meV_per_atom": 12, "band_gap_eV": 1.15, "magnetic_order": "none"}, "notes_on_the_results": {"notes": ["Other k-points, in another valley or along a flat band, lie so near an edge in energy that whether the gap is direct is too close to tell. Taken at face value, the valence band is 0.03 eV lower at Γ than at the zone-boundary point k = (0, 1, 0).", "On 32 k-points, with the screening and the empty bands cut off at 100 eV, G₀W₀'s gap is an unconverged 1.51 eV between the final edge states. Extrapolating the mesh, from 18 and 32 points, changes that by +0.01 eV. The DFT code's own correction for the incomplete basis, taken from two further runs on that finer mesh, one without it and one with it and with the program's own choice of bands and screening cutoff, changes it by +0.46 eV. The numerical error is about ±0.25 eV, mostly from the basis. The basis's share of that error isn't measured for this crystal, but is taken as 40% of the correction, and at least 0.25 eV.", "The compact d levels of Cu converge very slowly with the basis in GW, so where they form a band edge, the gap rests on the DFT code's correction for that basis, and may be off by a few tenths of an eV.", "Spin–orbit coupling changes r²SCAN's gap by under 0.02 eV.", "As is usual, this G₀W₀ takes only the self-energy's diagonal, and linearises the quasiparticle equation. The weights Z are from the runs without the basis correction.", "The DFT code gives the quasiparticle levels and their correction for the basis, and our own scripts extrapolate them in k-points and interpolate them onto a denser mesh of k-points."]}, "run_times": {"this_property": ["G₀W₀@r²SCAN quasiparticle energies with their ground state (18 atoms, 18 k-points, 966 bands, 100 eV screening cutoff): 66 s on 16 vCPUs (AMD EPYC).", "G₀W₀@r²SCAN quasiparticle energies with their ground state (18 atoms, 32 k-points, 966 bands, 100 eV screening cutoff): 82 s on 60 vCPUs (Intel Xeon).", "r²SCAN single point with band energies (18 atoms, 32 k-points, bands at 11 k-points): 22 s on 4 vCPUs (AMD EPYC).", "G₀W₀@r²SCAN quasiparticle energies without the basis correction, with their ground state (18 atoms, 32 k-points, 966 bands, 100 eV screening cutoff): 19 min on 4 vCPUs (Intel Xeon).", "G₀W₀@r²SCAN quasiparticle energies with the basis correction, with their ground state (18 atoms, 32 k-points, 591 bands, 100 eV screening cutoff): 16 min on 4 vCPUs (Intel Xeon).", "r²SCAN+SOC single point with band energies (18 atoms, 32 k-points, with a search for the band edges over many further k-points): 34 s on 16 vCPUs (AMD EPYC).", "Together these used 4.2 vCPU-hours."]}}